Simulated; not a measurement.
{"formula": "KAcSnS4", "space_group": "P2_1/m", "property": "band gap", "method": {"name": "HSE06, without phonons or spin–orbit coupling, but for the values that name the coupling", "program": "dft", "known_error": "In our tests on 150 semiconductors to which it gave 1 to 4 eV, HSE06 missed the measured gap by 0.3 eV on average, and was up to about 1 eV too narrow in ionic ones."}, "notes": ["The change that spin–orbit coupling makes to the gap is from HSE06 made self-consistent with it.", "Coordinates of k are in the reciprocal axes of the conventional cell."], "values": {"band_gap_eV": 3.22, "gap_type": "indirect", "valence_top_at": "Γ", "conduction_bottom_at": "zone-boundary point k = (0.5, 0, 0)", "least_direct_gap_eV": 3.3, "least_direct_gap_at": "Γ", "band_gap_with_spin_orbit_eV": 3.22, "least_direct_gap_with_spin_orbit_eV": 3.29}, "structure": {"cell": {"a": 7.062, "b": 6.864, "c": 8.697, "beta": 107.27}, "sites": [["K", "2e", 0.2353, 0.25, 0.4356], ["Ac", "2e", 0.2666, 0.25, 0.9405], ["Sn", "2e", 0.7225, 0.25, 0.8047], ["S", "2e", 0.9205, 0.25, 0.0825], ["S", "2e", 0.9267, 0.25, 0.6349], ["S", "4f", 0.493, 0.5135, 0.7685]], "relaxed_in": "r²SCAN+rVV10", "starting_structure": "a calculated one from the Alexandria database"}, "ground_state": {"method": "r²SCAN+rVV10", "program": "dft", "energy_above_hull_meV_per_atom": 23, "band_gap_eV": 2.63, "band_gap_with_spin_orbit_eV": 2.63, "magnetic_order": "none"}, "run_times": {"this_property": ["HSE06 single point with band energies (14 atoms, 24 k-points, bands at 3 k-points): 29 s on 32 vCPUs (Intel Xeon).", "HSE06 single point with band energies (14 atoms, 12 k-points, bands at 1 k-point): 12 s on 16 vCPUs (AMD EPYC).", "HSE06+SOC single point with band energies (14 atoms, 12 k-points, bands at 1 k-point): 6.8 min on 32 vCPUs (Intel Xeon).", "Together these used 4.0 vCPU-hours."]}}